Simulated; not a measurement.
{"formula": "Rb5O2Cl", "space_group": "I4/mcm", "property": "spin–orbit splittings at the band edges", "method": {"name": "r²SCAN with spin–orbit coupling", "program": "dft", "known_error": "In our tests on 11 semiconductors with no atom heavier than tellurium, r²SCAN's split-off energies were typically 5% under the measured ones (in Carrier and Wei, arXiv:cond-mat/0403409), while its gaps are usually too narrow, and its spin splittings have had only one test against measurement (Sakano et al., arXiv:1205.3005)."}, "notes": ["The bands, and so the gap, were made self-consistent with spin–orbit coupling, with no atom moved.", "The crystal has an inversion, which with time reversal keeps every level twofold, so no band's spins are split.", "The remaining notes are on the crystal's structure and ground state.", "The gap in r²SCAN+rVV10 is typically 20 to 30% too narrow, by our tests."], "structure": {"cell": {"a": 7.873, "c": 13.577}, "sites": [["Rb", "4c", 0, 0, 0], ["Rb", "16l", 0.147, 0.647, 0.1199], ["O", "8h", 0.3374, 0.8374, 0], ["Cl", "4a", 0, 0, 0.25]], "relaxed_in": "r²SCAN+rVV10", "starting_structure": "a calculated one, made by putting other elements into a structure from the Materials Project or the Crystallography Open Database and relaxing it with the learned potential PET-OMat"}, "values": {"r²SCAN_gap_without_the_coupling_eV": 1.63, "r²SCAN_gap_with_the_coupling_eV": 1.63, "valence_top_at": "Γ", "conduction_bottom_at": "Γ", "valence_spin_splitting_meV": 0, "valence_spin_splitting_coefficient_α_eV_Å": 0, "conduction_spin_splitting_meV": 0, "conduction_spin_splitting_coefficient_α_eV_Å": 0}, "ground_state": {"method": "r²SCAN+rVV10", "program": "dft", "energy_above_hull_meV_per_atom": 13, "magnetic_order": "none"}, "notes_on_the_results": {"notes": ["Without the coupling, neither edge is a threefold level that lies clear of the other bands, so no split-off energy is given."]}, "run_times": {"this_property": ["r²SCAN single point, 2 runs (16 atoms): 10 s (3×3×3 k-mesh) and 17 s (5×5×5 k-mesh) on 4 vCPUs (Intel Xeon).", "r²SCAN single point with band energies (16 atoms, 3×3×3 k-mesh, bands at 40 k-points): 5 s on 16 vCPUs (AMD EPYC).", "r²SCAN single point with band energies (16 atoms, 3×3×3 k-mesh, bands at 8 k-points): 10 s on 4 vCPUs (Intel Xeon).", "r²SCAN+SOC single point with band energies (16 atoms, 3×3×3 k-mesh, with a search for the band edges over many further k-points): 5 s on 16 vCPUs (AMD EPYC).", "Together these used 5.1 vCPU-minutes."]}}